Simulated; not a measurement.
{"formula": "YIrAl4", "space_group": "Cmcm", "property": "Bader charges", "method": {"name": "r²SCAN, with Bader's analysis of the density", "program": "our DFT code", "known_error": "In our tests on over 100 crystals, our DFT code's and VASP's mean charges of an element differed by 0.01 e in the median, and by about 0.3 e at most, in perchlorates, where our DFT code's match a calculation with all the electrons."}, "notes": ["Sites are numbered by element in the order of the structure's list, and are given only where an element's atoms differ by 0.05 e or more.", "A Bader charge is not an oxidation state: in a salt it's usually smaller, and in an alloy it also counts how the atoms share the space.", "Our own script averages the atoms' charges, and gives any maximum of the density on a bond between two like atoms of a non-metal or metalloid to those atoms.", "Electrons between the atoms, as in an electride, count as an atom's unless the density has a maximum there.", "The values leave out spin–orbit coupling."], "structure": {"cell": {"a": 4.157, "b": 15.74, "c": 6.688}, "sites": [["Y", "4c", 0, 0.38, 0.25], ["Ir", "4c", 0, 0.7238, 0.25], ["Al", "4a", 0, 0, 0], ["Al", "4c", 0, 0.5709, 0.25], ["Al", "8f", 0, 0.1867, 0.0528]], "relaxed_in": "r²SCAN", "starting_structure": "a calculated one from the Alexandria database"}, "values": {"mean_charges_e": {"Y": 1.59, "Ir": -4.64, "Al": 0.76}, "charges_of_unlike_sites_e": {"Al1": -0.54, "Al2": 0.47, "Al3": 1.56}, "mean_basin_volumes_Å3": {"Y": 16.0, "Ir": 36.7, "Al": 14.2}}, "ground_state": {"method": "r²SCAN", "program": "our DFT code", "energy_above_hull_meV_per_atom": 102, "magnetic_order": "none"}, "run_times": {"this_property": ["Our DFT code, r²SCAN single point with Bader charges (12 atoms, 384 k-points): 40 s on 4 vCPUs (Intel Xeon)."]}}